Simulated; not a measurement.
{"formula": "RaHfS3", "space_group": "Pm-3m", "property": "band gap", "method": {"name": "HSE06, without phonons or spin–orbit coupling, but for the values that name the coupling", "program": "dft", "known_error": "In our tests on 150 semiconductors to which it gave 1 to 4 eV, HSE06 missed the measured gap by 0.3 eV on average, and was up to about 1 eV too narrow in ionic ones."}, "notes": ["The change that spin–orbit coupling makes to the gap is from HSE06 made self-consistent with it.", "In our tests on 16 gaps under 4 eV, HSE06 with the coupling was 0.2 eV narrower than measured on average, and it can be 1 eV narrower in an ionic crystal.", "The remaining notes are on the crystal's structure and ground state.", "Nearly all the compounds of Ra from which the hull is built are copies of like elements' compounds, so a missing competing phase is likelier than usual."], "values": {"band_gap_eV": 1.53, "gap_type": "indirect", "valence_top_at": "R", "conduction_bottom_at": "Γ", "least_direct_gap_eV": 1.87, "least_direct_gap_at": "Γ", "band_gap_with_spin_orbit_eV": 1.45, "least_direct_gap_with_spin_orbit_eV": 1.67}, "structure": {"cell": {"a": 5.003}, "sites": [["Ra", "1a", 0, 0, 0], ["Hf", "1b", 0.5, 0.5, 0.5], ["S", "3c", 0, 0.5, 0.5]], "relaxed_in": "r²SCAN+rVV10", "starting_structure": "a calculated one, made by putting other elements into a structure from the Materials Project or the Crystallography Open Database, with its cell estimated from like compounds, by learned potentials and a fit to DFT's volumes"}, "ground_state": {"method": "r²SCAN+rVV10", "program": "dft", "energy_above_hull_meV_per_atom": 0, "band_gap_eV": 1.06, "band_gap_with_spin_orbit_eV": 0.95, "magnetic_order": "none"}, "notes_on_the_results": {"notes": ["The remaining notes are on the crystal's structure and ground state.", "The crystal's relaxation began in space group Amm2 with 5 atoms in the primitive cell, and ended within 0.03 Å of the higher symmetry of space group Pm-3m."]}, "run_times": {"this_property": ["HSE06 single point, 2 runs (5 atoms): 7 s (32 k-points) and 21 s (128 k-points) on 16 vCPUs (AMD EPYC).", "HSE06+SOC single point (5 atoms, 32 k-points): 96 s on 16 vCPUs (AMD EPYC).", "Together these used 33 vCPU-minutes."]}}